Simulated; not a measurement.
{"series": "A molecule breaks one of a surface atom's bonds (the proton's relay: none; the surface: amorphous SiO₂ with 4.1 OH per nm²; the site: 2; the bond: to OH; the atom's end groups: F(OH); the atom's bonds to the solid: 2)", "what_changes": "the etchant", "about": "These values are gathered from the members' own records, and the series may have further members that aren't given here. A pair of members is compared in the methods that have both. The methods disagree on it if two put it in opposite orders, each by more than any stated margin, and it's otherwise too close to tell if one is within that margin. Signs are counted likewise. A percentage is null where the mean size is within the margin. Agreement between methods doesn't show that they're right.", "quantities": [{"quantity": "the barrier from the lowest earlier minimum on the surface to the saddle, in eV", "methods_and_checks": ["Plane-wave PAW DFT on slabs in the DFT code, with no zero-point terms. A learned potential proposed the structures, r²SCAN+rVV10 converged them, and any other method is a single point on those. Where 17 saddles from the same search were set against experiments, mostly for small molecules on silicon and metals, r²SCAN+rVV10's energy from the gas was off by 0.38 eV on average (70% of their mean size), and too low in 16. Against seven measured activation energies of eliminations from silanes, halodisilanes and germanes in the gas, r²SCAN+rVV10 with zero-point terms was off by 0.18 eV on average (8%), and missed our mark on the changes between like reactions (0.28 eV off, or about 100% of their mean size). On those molecules ωB97M-V (7%) and CCSD(T) (5%) met our marks. The highest step of one atom's removal didn't predict the measured activation energies of eight whole etches of Si and SiO₂, and missed our mark. Three of those, all by halogens or their atoms, had a stage for which no path to a stable product was found, and the other five were off by 0.8 eV on average (about 80%). RPBE has no dispersion term, so can put a state that dispersion binds, as it does a large adsorbed molecule, far too high. The methods' agreement is therefore also counted without it. A value “on a cluster” is a hybrid's on the slab, corrected to the named method on a cluster that is cut from it, and so isn't independent of that hybrid's."], "members": [{"member": "HCl", "note": "Its own record lists a doubt.", "r²SCAN+rVV10": 0.92, "CCSD(T) on a cluster": 1.06, "HSE06-D3(BJ)": 0.94, "rev-vdW-DF2": 0.93, "RPBE": 1.1, "ωB97M-V": 0.92}, {"member": "HF", "note": "Its own record lists a doubt.", "r²SCAN+rVV10": 1.16, "CCSD(T) on a cluster": 1.35, "HSE06-D3(BJ)": 1.18, "rev-vdW-DF2": 1.08, "RPBE": 1.1, "ωB97M-V": 1.23}], "agreement": {"margin": 0.03, "all methods but CCSD(T) on a cluster and RPBE": {"on_each_member's_sign": {"agree": 2, "disagree": 0}, "on_each_pair's_order": {"agree": 1, "disagree": 0}}, "all methods": {"on_each_member's_sign": {"agree": 2, "disagree": 0}, "on_each_pair's_order": {"agree": 0, "disagree": 0, "too_close_to_tell": 1}}, "HSE06-D3(BJ) against r²SCAN+rVV10": {"on_each_member's_sign": {"agree": 2, "disagree": 0}, "on_each_pair's_order": {"agree": 1, "disagree": 0}, "mean_difference": 0.02, "mean_absolute_difference_as_percent_of_the_mean_size": 1.9, "mean_absolute_difference_in_changes_between_members_as_percent_of_their_mean_size": 0.0}, "rev-vdW-DF2 against r²SCAN+rVV10": {"on_each_member's_sign": {"agree": 2, "disagree": 0}, "on_each_pair's_order": {"agree": 1, "disagree": 0}, "mean_difference": -0.035, "mean_absolute_difference_as_percent_of_the_mean_size": 4.3, "mean_absolute_difference_in_changes_between_members_as_percent_of_their_mean_size": 37.5}, "ωB97M-V against r²SCAN+rVV10": {"on_each_member's_sign": {"agree": 2, "disagree": 0}, "on_each_pair's_order": {"agree": 1, "disagree": 0}, "mean_difference": 0.035, "mean_absolute_difference_as_percent_of_the_mean_size": 3.4, "mean_absolute_difference_in_changes_between_members_as_percent_of_their_mean_size": 29.2}, "CCSD(T) on a cluster against r²SCAN+rVV10": {"on_each_member's_sign": {"agree": 2, "disagree": 0}, "on_each_pair's_order": {"agree": 1, "disagree": 0}, "mean_difference": 0.165, "mean_absolute_difference_as_percent_of_the_mean_size": 15.9, "mean_absolute_difference_in_changes_between_members_as_percent_of_their_mean_size": 20.8}, "RPBE against r²SCAN+rVV10": {"on_each_member's_sign": {"agree": 2, "disagree": 0}, "on_each_pair's_order": {"agree": 0, "disagree": 0, "too_close_to_tell": 1}, "mean_difference": 0.06, "mean_absolute_difference_as_percent_of_the_mean_size": 11.5, "mean_absolute_difference_in_changes_between_members_as_percent_of_their_mean_size": 100.0}}}, {"quantity": "the largest rise on the whole way from the reactants to the products, any desorption included, in eV", "methods_and_checks": ["Plane-wave PAW DFT on slabs in the DFT code, with no zero-point terms. A learned potential proposed the structures, r²SCAN+rVV10 converged them, and any other method is a single point on those. Where 17 saddles from the same search were set against experiments, mostly for small molecules on silicon and metals, r²SCAN+rVV10's energy from the gas was off by 0.38 eV on average (70% of their mean size), and too low in 16. Against seven measured activation energies of eliminations from silanes, halodisilanes and germanes in the gas, r²SCAN+rVV10 with zero-point terms was off by 0.18 eV on average (8%), and missed our mark on the changes between like reactions (0.28 eV off, or about 100% of their mean size). On those molecules ωB97M-V (7%) and CCSD(T) (5%) met our marks. The highest step of one atom's removal didn't predict the measured activation energies of eight whole etches of Si and SiO₂, and missed our mark. Three of those, all by halogens or their atoms, had a stage for which no path to a stable product was found, and the other five were off by 0.8 eV on average (about 80%). RPBE has no dispersion term, so can put a state that dispersion binds, as it does a large adsorbed molecule, far too high. The methods' agreement is therefore also counted without it. A value “on a cluster” is a hybrid's on the slab, corrected to the named method on a cluster that is cut from it, and so isn't independent of that hybrid's."], "members": [{"member": "HCl", "note": "Its own record lists a doubt.", "r²SCAN+rVV10": 0.92, "CCSD(T) on a cluster": 1.06, "HSE06-D3(BJ)": 0.94, "rev-vdW-DF2": 0.93, "RPBE": 1.1, "ωB97M-V": 0.92}, {"member": "HF", "note": "Its own record lists a doubt.", "r²SCAN+rVV10": 1.16, "CCSD(T) on a cluster": 1.35, "HSE06-D3(BJ)": 1.18, "rev-vdW-DF2": 1.08, "RPBE": 1.1, "ωB97M-V": 1.23}], "agreement": {"margin": 0.03, "all methods but CCSD(T) on a cluster and RPBE": {"on_each_member's_sign": {"agree": 2, "disagree": 0}, "on_each_pair's_order": {"agree": 1, "disagree": 0}}, "all methods": {"on_each_member's_sign": {"agree": 2, "disagree": 0}, "on_each_pair's_order": {"agree": 0, "disagree": 0, "too_close_to_tell": 1}}, "HSE06-D3(BJ) against r²SCAN+rVV10": {"on_each_member's_sign": {"agree": 2, "disagree": 0}, "on_each_pair's_order": {"agree": 1, "disagree": 0}, "mean_difference": 0.02, "mean_absolute_difference_as_percent_of_the_mean_size": 1.9, "mean_absolute_difference_in_changes_between_members_as_percent_of_their_mean_size": 0.0}, "rev-vdW-DF2 against r²SCAN+rVV10": {"on_each_member's_sign": {"agree": 2, "disagree": 0}, "on_each_pair's_order": {"agree": 1, "disagree": 0}, "mean_difference": -0.035, "mean_absolute_difference_as_percent_of_the_mean_size": 4.3, "mean_absolute_difference_in_changes_between_members_as_percent_of_their_mean_size": 37.5}, "ωB97M-V against r²SCAN+rVV10": {"on_each_member's_sign": {"agree": 2, "disagree": 0}, "on_each_pair's_order": {"agree": 1, "disagree": 0}, "mean_difference": 0.035, "mean_absolute_difference_as_percent_of_the_mean_size": 3.4, "mean_absolute_difference_in_changes_between_members_as_percent_of_their_mean_size": 29.2}, "CCSD(T) on a cluster against r²SCAN+rVV10": {"on_each_member's_sign": {"agree": 2, "disagree": 0}, "on_each_pair's_order": {"agree": 1, "disagree": 0}, "mean_difference": 0.165, "mean_absolute_difference_as_percent_of_the_mean_size": 15.9, "mean_absolute_difference_in_changes_between_members_as_percent_of_their_mean_size": 20.8}, "RPBE against r²SCAN+rVV10": {"on_each_member's_sign": {"agree": 2, "disagree": 0}, "on_each_pair's_order": {"agree": 0, "disagree": 0, "too_close_to_tell": 1}, "mean_difference": 0.06, "mean_absolute_difference_as_percent_of_the_mean_size": 11.5, "mean_absolute_difference_in_changes_between_members_as_percent_of_their_mean_size": 100.0}}}, {"quantity": "the saddle's energy from the gas, in eV", "methods_and_checks": ["Plane-wave PAW DFT on slabs in the DFT code, with no zero-point terms. A learned potential proposed the structures, r²SCAN+rVV10 converged them, and any other method is a single point on those. Where 17 saddles from the same search were set against experiments, mostly for small molecules on silicon and metals, r²SCAN+rVV10's energy from the gas was off by 0.38 eV on average (70% of their mean size), and too low in 16. Against seven measured activation energies of eliminations from silanes, halodisilanes and germanes in the gas, r²SCAN+rVV10 with zero-point terms was off by 0.18 eV on average (8%), and missed our mark on the changes between like reactions (0.28 eV off, or about 100% of their mean size). On those molecules ωB97M-V (7%) and CCSD(T) (5%) met our marks. The highest step of one atom's removal didn't predict the measured activation energies of eight whole etches of Si and SiO₂, and missed our mark. Three of those, all by halogens or their atoms, had a stage for which no path to a stable product was found, and the other five were off by 0.8 eV on average (about 80%). RPBE has no dispersion term, so can put a state that dispersion binds, as it does a large adsorbed molecule, far too high. The methods' agreement is therefore also counted without it. A value “on a cluster” is a hybrid's on the slab, corrected to the named method on a cluster that is cut from it, and so isn't independent of that hybrid's."], "members": [{"member": "HCl", "note": "Its own record lists a doubt.", "r²SCAN+rVV10": 0.41, "CCSD(T) on a cluster": 0.66, "HSE06-D3(BJ)": 0.45, "rev-vdW-DF2": 0.46, "RPBE": 0.95, "ωB97M-V": 0.51}, {"member": "HF", "note": "Its own record lists a doubt.", "r²SCAN+rVV10": 0.37, "CCSD(T) on a cluster": 0.65, "HSE06-D3(BJ)": 0.52, "rev-vdW-DF2": 0.4, "RPBE": 0.81, "ωB97M-V": 0.51}], "agreement": {"margin": 0.03, "all methods but CCSD(T) on a cluster and RPBE": {"on_each_member's_sign": {"agree": 2, "disagree": 0}, "on_each_pair's_order": {"agree": 0, "disagree": 1}}, "all methods": {"on_each_member's_sign": {"agree": 2, "disagree": 0}, "on_each_pair's_order": {"agree": 0, "disagree": 1}}, "HSE06-D3(BJ) against r²SCAN+rVV10": {"on_each_member's_sign": {"agree": 2, "disagree": 0}, "on_each_pair's_order": {"agree": 0, "disagree": 1}, "mean_difference": 0.095, "mean_absolute_difference_as_percent_of_the_mean_size": 24.4, "mean_absolute_difference_in_changes_between_members_as_percent_of_their_mean_size": 275.0}, "rev-vdW-DF2 against r²SCAN+rVV10": {"on_each_member's_sign": {"agree": 2, "disagree": 0}, "on_each_pair's_order": {"agree": 1, "disagree": 0}, "mean_difference": 0.04, "mean_absolute_difference_as_percent_of_the_mean_size": 10.3, "mean_absolute_difference_in_changes_between_members_as_percent_of_their_mean_size": 50.0}, "ωB97M-V against r²SCAN+rVV10": {"on_each_member's_sign": {"agree": 2, "disagree": 0}, "on_each_pair's_order": {"agree": 0, "disagree": 0, "too_close_to_tell": 1}, "mean_difference": 0.12, "mean_absolute_difference_as_percent_of_the_mean_size": 30.8, "mean_absolute_difference_in_changes_between_members_as_percent_of_their_mean_size": 100.0}, "CCSD(T) on a cluster against r²SCAN+rVV10": {"on_each_member's_sign": {"agree": 2, "disagree": 0}, "on_each_pair's_order": {"agree": 0, "disagree": 0, "too_close_to_tell": 1}, "mean_difference": 0.265, "mean_absolute_difference_as_percent_of_the_mean_size": 67.9, "mean_absolute_difference_in_changes_between_members_as_percent_of_their_mean_size": 75.0}, "RPBE against r²SCAN+rVV10": {"on_each_member's_sign": {"agree": 2, "disagree": 0}, "on_each_pair's_order": {"agree": 1, "disagree": 0}, "mean_difference": 0.49, "mean_absolute_difference_as_percent_of_the_mean_size": 125.6, "mean_absolute_difference_in_changes_between_members_as_percent_of_their_mean_size": 250.0}}}, {"quantity": "the adsorption energy, in eV", "methods_and_checks": ["Plane-wave PAW DFT on slabs in the DFT code, with no zero-point terms. A learned potential proposed the structures, r²SCAN+rVV10 converged them, and any other method is a single point on those. Where 17 saddles from the same search were set against experiments, mostly for small molecules on silicon and metals, r²SCAN+rVV10's energy from the gas was off by 0.38 eV on average (70% of their mean size), and too low in 16. Against seven measured activation energies of eliminations from silanes, halodisilanes and germanes in the gas, r²SCAN+rVV10 with zero-point terms was off by 0.18 eV on average (8%), and missed our mark on the changes between like reactions (0.28 eV off, or about 100% of their mean size). On those molecules ωB97M-V (7%) and CCSD(T) (5%) met our marks. The highest step of one atom's removal didn't predict the measured activation energies of eight whole etches of Si and SiO₂, and missed our mark. Three of those, all by halogens or their atoms, had a stage for which no path to a stable product was found, and the other five were off by 0.8 eV on average (about 80%). RPBE has no dispersion term, so can put a state that dispersion binds, as it does a large adsorbed molecule, far too high. The methods' agreement is therefore also counted without it. A value “on a cluster” is a hybrid's on the slab, corrected to the named method on a cluster that is cut from it, and so isn't independent of that hybrid's."], "members": [{"member": "HCl", "note": "Its own record lists a doubt.", "r²SCAN+rVV10": -0.51, "CCSD(T) on a cluster": -0.41, "HSE06-D3(BJ)": -0.49, "rev-vdW-DF2": -0.47, "RPBE": -0.15, "ωB97M-V": -0.41}, {"member": "HF", "note": "Its own record lists a doubt.", "r²SCAN+rVV10": -0.79, "CCSD(T) on a cluster": -0.7, "HSE06-D3(BJ)": -0.66, "rev-vdW-DF2": -0.68, "RPBE": -0.29, "ωB97M-V": -0.72}], "agreement": {"margin": 0.03, "all methods but CCSD(T) on a cluster and RPBE": {"on_each_member's_sign": {"agree": 2, "disagree": 0}, "on_each_pair's_order": {"agree": 1, "disagree": 0}}, "all methods": {"on_each_member's_sign": {"agree": 2, "disagree": 0}, "on_each_pair's_order": {"agree": 1, "disagree": 0}}, "HSE06-D3(BJ) against r²SCAN+rVV10": {"on_each_member's_sign": {"agree": 2, "disagree": 0}, "on_each_pair's_order": {"agree": 1, "disagree": 0}, "mean_difference": 0.075, "mean_absolute_difference_as_percent_of_the_mean_size": 11.5, "mean_absolute_difference_in_changes_between_members_as_percent_of_their_mean_size": 39.3}, "rev-vdW-DF2 against r²SCAN+rVV10": {"on_each_member's_sign": {"agree": 2, "disagree": 0}, "on_each_pair's_order": {"agree": 1, "disagree": 0}, "mean_difference": 0.075, "mean_absolute_difference_as_percent_of_the_mean_size": 11.5, "mean_absolute_difference_in_changes_between_members_as_percent_of_their_mean_size": 25.0}, "ωB97M-V against r²SCAN+rVV10": {"on_each_member's_sign": {"agree": 2, "disagree": 0}, "on_each_pair's_order": {"agree": 1, "disagree": 0}, "mean_difference": 0.085, "mean_absolute_difference_as_percent_of_the_mean_size": 13.1, "mean_absolute_difference_in_changes_between_members_as_percent_of_their_mean_size": 10.7}, "CCSD(T) on a cluster against r²SCAN+rVV10": {"on_each_member's_sign": {"agree": 2, "disagree": 0}, "on_each_pair's_order": {"agree": 1, "disagree": 0}, "mean_difference": 0.095, "mean_absolute_difference_as_percent_of_the_mean_size": 14.6, "mean_absolute_difference_in_changes_between_members_as_percent_of_their_mean_size": 3.6}, "RPBE against r²SCAN+rVV10": {"on_each_member's_sign": {"agree": 2, "disagree": 0}, "on_each_pair's_order": {"agree": 1, "disagree": 0}, "mean_difference": 0.43, "mean_absolute_difference_as_percent_of_the_mean_size": 66.2, "mean_absolute_difference_in_changes_between_members_as_percent_of_their_mean_size": 50.0}}}, {"quantity": "the reaction energy, in eV", "methods_and_checks": ["Plane-wave PAW DFT on slabs in the DFT code, with no zero-point terms. A learned potential proposed the structures, r²SCAN+rVV10 converged them, and any other method is a single point on those. Where 17 saddles from the same search were set against experiments, mostly for small molecules on silicon and metals, r²SCAN+rVV10's energy from the gas was off by 0.38 eV on average (70% of their mean size), and too low in 16. Against seven measured activation energies of eliminations from silanes, halodisilanes and germanes in the gas, r²SCAN+rVV10 with zero-point terms was off by 0.18 eV on average (8%), and missed our mark on the changes between like reactions (0.28 eV off, or about 100% of their mean size). On those molecules ωB97M-V (7%) and CCSD(T) (5%) met our marks. The highest step of one atom's removal didn't predict the measured activation energies of eight whole etches of Si and SiO₂, and missed our mark. Three of those, all by halogens or their atoms, had a stage for which no path to a stable product was found, and the other five were off by 0.8 eV on average (about 80%). RPBE has no dispersion term, so can put a state that dispersion binds, as it does a large adsorbed molecule, far too high. The methods' agreement is therefore also counted without it. A value “on a cluster” is a hybrid's on the slab, corrected to the named method on a cluster that is cut from it, and so isn't independent of that hybrid's."], "members": [{"member": "HCl", "note": "Its own record lists a doubt.", "r²SCAN+rVV10": 0.3, "CCSD(T) on a cluster": 0.33, "HSE06-D3(BJ)": 0.29, "rev-vdW-DF2": 0.32, "RPBE": 0.35, "ωB97M-V": 0.29}, {"member": "HF", "note": "Its own record lists a doubt.", "r²SCAN+rVV10": -0.29, "CCSD(T) on a cluster": -0.28, "HSE06-D3(BJ)": -0.16, "rev-vdW-DF2": -0.2, "RPBE": -0.17, "ωB97M-V": -0.26}], "agreement": {"margin": 0.03, "all methods but CCSD(T) on a cluster and RPBE": {"on_each_member's_sign": {"agree": 2, "disagree": 0}, "on_each_pair's_order": {"agree": 1, "disagree": 0}}, "all methods": {"on_each_member's_sign": {"agree": 2, "disagree": 0}, "on_each_pair's_order": {"agree": 1, "disagree": 0}}, "HSE06-D3(BJ) against r²SCAN+rVV10": {"on_each_member's_sign": {"agree": 2, "disagree": 0}, "on_each_pair's_order": {"agree": 1, "disagree": 0}, "mean_difference": 0.06, "mean_absolute_difference_as_percent_of_the_mean_size": 23.7, "mean_absolute_difference_in_changes_between_members_as_percent_of_their_mean_size": 23.7}, "rev-vdW-DF2 against r²SCAN+rVV10": {"on_each_member's_sign": {"agree": 2, "disagree": 0}, "on_each_pair's_order": {"agree": 1, "disagree": 0}, "mean_difference": 0.055, "mean_absolute_difference_as_percent_of_the_mean_size": 18.6, "mean_absolute_difference_in_changes_between_members_as_percent_of_their_mean_size": 11.9}, "ωB97M-V against r²SCAN+rVV10": {"on_each_member's_sign": {"agree": 2, "disagree": 0}, "on_each_pair's_order": {"agree": 1, "disagree": 0}, "mean_difference": 0.01, "mean_absolute_difference_as_percent_of_the_mean_size": 6.8, "mean_absolute_difference_in_changes_between_members_as_percent_of_their_mean_size": 6.8}, "CCSD(T) on a cluster against r²SCAN+rVV10": {"on_each_member's_sign": {"agree": 2, "disagree": 0}, "on_each_pair's_order": {"agree": 1, "disagree": 0}, "mean_difference": 0.02, "mean_absolute_difference_as_percent_of_the_mean_size": 6.8, "mean_absolute_difference_in_changes_between_members_as_percent_of_their_mean_size": 3.4}, "RPBE against r²SCAN+rVV10": {"on_each_member's_sign": {"agree": 2, "disagree": 0}, "on_each_pair's_order": {"agree": 1, "disagree": 0}, "mean_difference": 0.085, "mean_absolute_difference_as_percent_of_the_mean_size": 28.8, "mean_absolute_difference_in_changes_between_members_as_percent_of_their_mean_size": 11.9}}}]}